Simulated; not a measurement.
{"formula": "Fe8Sn", "space_group": "I4/mmm", "property": "orbital make-up of the electronic states", "method": {"name": "r²SCAN, with Löwdin's projections of the states", "program": "our DFT code", "known_error": "In our tests on 61 crystals, our DFT code and VASP agreed within 0.05 eV on a centre and 1 point on a share nine times in ten, but another choice of orbitals often changes a share by 10 to 60% of itself, and typically moves a centre by 0.1 eV, or by 0.3 for an early metal's d and 0.7 for a metal's p."}, "notes": ["Our DFT code projects the states on free atoms' orbitals, made orthogonal by Löwdin's method, and our own script averages over energy, so counts and shares are approximate.", "A shell's centre is the mean energy of the middle 80% of its filled states, over all its element's atoms, and its marks are the means around their 10% and 90% points. Its count includes its share of the bonds, so a formally empty shell has one too.", "Energies are from the Fermi level, and states are counted down to −12 eV, or −17 for Sn 5s and Sn 5p. A shell may have gaps between its marks, so its centre is a mean and needn't be a level. Weight in a distant band can pull a mark far out, and the centre too.", "Densities of states are of both spins, and are converged to about 5%, except beside narrow peaks and in dips. Those at the Fermi level are averaged over about 0.1 eV, so beside a steep edge they take in its tail.", "The rest of the states lies in shells that aren't named, such as most elements' outer s, or in no orbital, as between the atoms. Most metals' empty p shells aren't projected on, so their neighbours' counts and shares take in part of that weight.", "These states are calculated without spin–orbit coupling, which would split Sn 5p.", "The remaining notes are on the crystal's structure and ground state.", "r²SCAN puts the magnetic metals Cr, Fe and Co too low in energy beside many of their compounds, so one that has been made can seem unstable, most of all where that element is among its competing phases. r²SCAN puts grey tin, the reference for Sn, about 0.1 eV per atom too far below white tin, the metal (against the real difference in Mehl et al., arXiv:2010.07168). So a metal's formation energy can be about 0.1 eV too high for each Sn atom, as our fit to measured intermetallics also finds, with a wide scatter. That changes its energy above the hull only where elemental Sn is a competing phase.", "r²SCAN can give a metal moments that are too large, or that the real one lacks, and can choose the wrong order."], "values": {"filled_shells": {"Fe 3d": {"electrons_per_atom": 6.8, "centre_eV": -2.68, "lower_mark_eV": -4.7, "upper_mark_eV": -0.8}, "Sn 5s": {"electrons_per_atom": 1.5, "centre_eV": -8.85, "lower_mark_eV": -10.4, "upper_mark_eV": -3.2}, "Sn 5p": {"electrons_per_atom": 3.4, "centre_eV": -4.37, "lower_mark_eV": -6.7, "upper_mark_eV": -1.3}}, "states_at_the_fermi_level_per_eV_per_atom": 0.69, "mean_states_per_eV_per_atom_in_ranges_from_the_fermi_level": {"−1.5 to 0 eV": 0.88, "−0.3 to 0 eV": 0.61, "0 to 0.3 eV": 0.71, "0 to 1.5 eV": 0.75}, "shares_at_the_fermi_level_percent": {"Fe 3d": 81, "Sn 5p": 4, "Sn 5s": 1, "the rest": 13}, "states_at_the_fermi_level_per_eV_per_atom_of_its_element": {"Fe 3d": 0.63, "Sn 5s": 0.06, "Sn 5p": 0.28}}, "structure": {"cell": {"a": 7.545, "c": 4.09}, "sites": [["Fe", "8h", 0.3298, 0.3298, 0], ["Fe", "8i", 0.3426, 0, 0], ["Sn", "2a", 0, 0, 0]], "relaxed_in": "r²SCAN", "starting_structure": "a calculated one from the Alexandria database"}, "ground_state": {"method": "r²SCAN", "program": "our DFT code", "energy_above_hull_meV_per_atom": 125, "magnetic_order": "ferromagnetic"}, "notes_on_the_results": {"notes": ["Within 1.5 eV of the Fermi level the density of states, per eV and atom and averaged over about 0.1 eV, is highest (1.10) at the lower end of that range. Within 1.5 eV of the Fermi level it is lowest (0.52) at +0.60 eV."]}, "run_times": {"this_property": ["Our DFT code, r²SCAN single point with density of states (9 atoms, 10×10×10 k-mesh, 18×18×18 k-mesh for the density of states, spin-polarised): 67 s on 16 vCPUs (AMD EPYC)."]}}